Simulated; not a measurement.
{"material": "AlN with Mg on 16.7% of the cation sites and Ta on 8.33% of the cation sites, as a (0001) film at +2% biaxial strain", "series": ["AlN with 8 Mg on cation sites and 4 Ta on cation sites, in a cell of 48 formula units, as a film: the strain changes", "AlN with 2n Mg on cation sites and n Ta on cation sites, in a cell of 48 formula units, as a film at +2% strain: the number n changes"], "method": "Plane-wave PAW DFT in our DFT code, with static nuclei, in a neutral periodic cell of 48 formula units, Al36Mg8Ta4N48. Structures were searched with the learned potential PET-MAD, which also proposed the steps, and relaxed on r²SCAN+rVV10's forces at the k-point (¼, ¼, ¼). Values in r²SCAN, PBEsol and LDA are each relaxed again in that functional, on its own lattice, and HSE06's are single points on the r²SCAN+rVV10 structures. Energies, gaps and charges are taken on four k-points that include Γ, after a search for lower electronic states, which also tries spin in the main method, and in the others if the gap is narrow. A gap is between the last filled and the first empty level there, a defect's included. The smooth cutoff is centred at 570 eV, or 510 eV in HSE06. The film is a bulk cell with no surfaces, whose plane is held at this strain from the same composition's stress-free wurtzite phase (positive is tensile). Its height is free. The cations are in one fixed quasi-random arrangement. Coordinations are Hoppe's effective ones, with their weighted bond lengths. The dopants' and vacancies' sites aren't searched again in the reversed state, so it can differ in energy. Uniform reversal is a climbing elastic band on which the columns of atoms along c are held in step. The atoms are otherwise free. A barrier is its top over the starting state. That top wasn't tested for a second unstable direction, so a lower way may lie beside it. The polarisation is half the charge that a reversal moves along c, by Berry phases. Those phases, and the images' and the reversed state's energies, are at (¼, ¼, ¼). The steepest slope is the field along c at which the band's own path would run downhill throughout. Nothing is relaxed in a field, so it only estimates the intrinsic coercive field. Real films switch by nuclei and moving walls, at lower fields. The free path holds no atoms, and its barrier depends on the cell's size. It was searched with PET-MAD, on which its way between the saddles rests. The other methods have only the saddle that is highest in the main one.", "known_errors": ["The checks against measurements give mean differences, for r²SCAN+rVV10 unless another method is named. Our marks were set beforehand. A value's is in brackets, and changes between compositions or stresses have to be within 50% of their size, with 80% going the right way.", "The polarisation, against the remanent one of AlScN, AlBN, AlYN, AlGdN, GaScN and ZnMgO films: 7% off on 15 values (mark 10%); the changes are 37% off; 6 of 6 go the right way. This met our marks.", "The steepest slope of a uniform reversal's energy against its polarisation, in stress-free cells, against alloy films' coercive fields: 4.0 times as large on 9 values (mark 50%). This missed our marks. In clamped AlScN it's 6 times. Films switch by nuclei and moving walls.", "That slope's relative changes, against those of coercive fields: the changes are 39% off; 12 of 14 go the right way. This met our marks.", "Barriers have no measured values. Other dopants weren't checked, nor the effects of vacancies.", "VASP's r²SCAN+rVV10 differs by 1% on 6 barriers (of 228 meV per formula unit on average).", "In undoped crystals, on 24 barriers (of 409 meV per formula unit on average), the differences from the RPA are 3% for r²SCAN+rVV10, 4% for r²SCAN, 8% for PBEsol, 4% for LDA and 2% for HSE06.", "The free path is searched twice, the second time harder, and the lower sound one is kept. ", "Our DFT code warns that the Berry phases' mesh is coarse, but 2×2×4 k-points changed 7 polarisations by 0.2% at most.", "Another quasi-random arrangement of the dopants changed 12 uniform barriers by 4% on average, and 19 meV per formula unit at most."], "starting_state": {"r²SCAN+rVV10": {"a_A": 3.243, "c_A": 4.937, "c_over_a": 1.522, "mean_u": 0.3923, "least_and_most_buckling_of_a_column_A": [0.33, 0.63], "volume_per_cation_site_A3": 22.49, "by_element": {"Al": {"coordination": 3.9, "bond_A": 1.91, "bader_charge_e": 2.49}, "Mg": {"coordination": 3.9, "bond_A": 2.07, "bader_charge_e": 1.7}, "Ta": {"coordination": 3.9, "bond_A": 1.954, "bader_charge_e": 2.51}, "N": {"coordination": 3.8, "bond_A": 1.933, "bader_charge_e": -2.36}}, "mean_stress_in_the_plane_GPa": 7.0}, "gap_eV": {"r²SCAN+rVV10": 2.51, "HSE06": 3.33}}, "uniform_reversal": {"by the layered hexagonal structure": {"motion": "Each buckled layer flattens, and buckles the other way.", "barrier_meV_per_formula_unit": {"r²SCAN+rVV10": 181.0, "r²SCAN": 190.7, "PBEsol": 151.9, "LDA": 146.4, "HSE06": 184.0}, "polarisation_uC_per_cm2": {"r²SCAN+rVV10": 116.6, "r²SCAN": 116.9, "PBEsol": 114.8, "LDA": 115.9}, "steepest_slope_as_a_field_there_and_back_MV_per_cm": {"r²SCAN+rVV10": [20.0, 18.5], "r²SCAN": [20.9, 19.4], "PBEsol": [17.1, 15.6], "LDA": [17.0, 15.4]}, "reversed_state's_energy_meV_per_formula_unit": {"r²SCAN+rVV10": 6.4, "r²SCAN": 6.4, "PBEsol": 6.1, "LDA": 6.1}, "r²SCAN+rVV10": {"anions'_mean_travel_against_the_cations_A": 1.064, "effective_charge_of_an_anion_over_that_travel_e": -3.08, "images": {"charge_switched_uC_per_cm2": [0.0, 8.4, 19.3, 33.4, 52.7, 80.1, 115.0, 152.8, 180.2, 199.5, 213.7, 224.8, 233.3], "energy_meV_per_formula_unit": [0.0, 10.9, 39.1, 78.3, 122.7, 163.4, 180.6, 161.1, 121.0, 79.3, 43.0, 16.5, 6.4], "largest_force_left_eV_per_A": 0.04}}, "top": {"r²SCAN+rVV10": {"a_A": 3.243, "c_A": 4.335, "c_over_a": 1.337, "mean_u": 0.4989, "least_and_most_buckling_of_a_column_A": [0.0, 0.01], "volume_per_cation_site_A3": 19.75, "by_element": {"Al": {"coordination": 4.0, "bond_A": 1.888, "bader_charge_e": 2.52}, "Mg": {"coordination": 4.4, "bond_A": 2.02, "bader_charge_e": 1.7}, "Ta": {"coordination": 4.4, "bond_A": 1.969, "bader_charge_e": 2.54}, "N": {"coordination": 4.1, "bond_A": 1.913, "bader_charge_e": -2.39}}, "mean_stress_in_the_plane_GPa": -18.0}, "gap_eV": {"r²SCAN+rVV10": 0.86, "HSE06": 1.58}}}}, "lowest_free_path_found": {"search": "PET-MAD relaxed 10 paths, towards 1 reversed state. The one that was kept, by its r²SCAN+rVV10 top, began as the route by the layered hexagonal structure, taken by single columns. It has 19 high summits in PET-MAD, of which r²SCAN+rVV10 refined 1.", "barrier_meV_per_formula_unit": {"r²SCAN+rVV10": 72.5, "r²SCAN": 70.4, "PBEsol": 69.3, "LDA": 71.3, "HSE06": 70.8}, "r²SCAN+rVV10": {"barrier_eV_per_cell": 3.48, "barrier_over_the_lowest_uniform_one": 0.4, "columns_at_the_top": {"under a fifth of the way": 6, "on their way": 2, "over four fifths of the way": 16}}, "top": {"r²SCAN+rVV10": {"a_A": 3.243, "c_A": 4.959, "c_over_a": 1.529, "mean_u": 0.5421, "least_and_most_buckling_of_a_column_A": [-0.64, 0.6], "volume_per_cation_site_A3": 22.59, "by_element": {"Al": {"coordination": 3.9, "bond_A": 1.903, "bader_charge_e": 2.5}, "Mg": {"coordination": 3.8, "bond_A": 2.059, "bader_charge_e": 1.7}, "Ta": {"coordination": 4.0, "bond_A": 1.95, "bader_charge_e": 2.51}, "N": {"coordination": 3.8, "bond_A": 1.926, "bader_charge_e": -2.37}}, "mean_stress_in_the_plane_GPa": 5.0}, "gap_eV": {"r²SCAN+rVV10": 2.38, "HSE06": 3.15}}}, "changes": {"from": "AlN with Mg on 16.7% of the cation sites and Ta on 8.33% of the cation sites, as a (0001) film at 0% biaxial strain", "the barrier to uniform reversal by the layered hexagonal structure, in meV per formula unit": {"r²SCAN+rVV10": -136.0, "r²SCAN": -134.0, "PBEsol": -130.7, "LDA": -135.5, "HSE06": -134.0, "methods_agree_on_the_sign": "yes"}, "the barrier on the lowest free path found, in meV per formula unit": {"r²SCAN+rVV10": -9.4, "r²SCAN": -8.4, "PBEsol": -10.2, "LDA": -10.9, "HSE06": -8.5, "methods_agree_on_the_sign": "yes"}, "the polarisation that reverses by the layered hexagonal structure, in μC/cm²": {"r²SCAN+rVV10": -10.7, "r²SCAN": -10.3, "PBEsol": -11.3, "LDA": -11.9, "methods_agree_on_the_sign": "yes"}}, "r²SCAN+rVV10_structure_at_the_top_by_the_layered_hexagonal_structure": {"cell_A": [[9.73, 0.0, 0.0], [0.0, 11.235, 0.0], [0.0, 0.0, 8.67]], "fractional_positions": {"Al": "0.9984 0.0053 0.9736; 0.1593 0.2528 0.9824; 0.9969 0.1652 0.2260; 0.1607 0.4130 0.2346; 0.9984 0.0004 0.4731; 0.1604 0.2484 0.4636; 0.9927 0.1682 0.7203; 0.1541 0.4149 0.7116; 0.9978 0.4966 0.9792; 0.0005 0.6646 0.2142; 0.1653 0.9250 0.2119; 0.9950 0.5005 0.4671; 0.1559 0.7556 0.4745; 0.9948 0.6614 0.7322; 0.1607 0.9216 0.7349; 0.3324 0.1673 0.2192; 0.5034 0.4096 0.2253; 0.5061 0.2465 0.4654; 0.3321 0.4903 0.9725; 0.5053 0.7506 0.9627; 0.5010 0.9267 0.2174; 0.5061 0.7567 0.4847; 0.5070 0.9218 0.7294; 0.8344 0.2518 0.9812; 0.6684 0.1628 0.2096; 0.6706 0.0009 0.4734; 0.8297 0.2487 0.4658; 0.6744 0.1638 0.7370; 0.8369 0.4140 0.7222; 0.6694 0.4983 0.9561; 0.8379 0.7530 0.9607; 0.8363 0.9218 0.2179; 0.6704 0.4962 0.4907; 0.8400 0.7555 0.4867; 0.6756 0.6673 0.7224; 0.8354 0.9214 0.7293", "Mg": "0.1584 0.7533 0.9728; 0.3337 0.9996 0.9785; 0.5034 0.2526 0.9798; 0.3326 0.9979 0.4668; 0.5046 0.4127 0.7221; 0.3346 0.4883 0.4753; 0.6708 0.9981 0.9735; 0.8349 0.4133 0.2245", "Ta": "0.3315 0.1662 0.7264; 0.3297 0.6644 0.2248; 0.3294 0.6649 0.7230; 0.6730 0.6676 0.2247", "N": "0.0004 0.0022 0.2234; 0.1640 0.2488 0.2238; 0.9978 0.1655 0.4726; 0.1537 0.4120 0.4714; 0.9979 0.0044 0.7220; 0.1556 0.2533 0.7208; 0.9983 0.1699 0.9724; 0.1644 0.4171 0.9734; 0.0083 0.5054 0.2231; 0.1626 0.7534 0.2257; 0.9986 0.6664 0.4733; 0.1552 0.9131 0.4758; 0.9980 0.5010 0.7219; 0.1590 0.7501 0.7203; 0.9895 0.6596 0.9718; 0.1562 0.9224 0.9695; 0.3332 0.0022 0.2230; 0.4997 0.2450 0.2281; 0.3300 0.1782 0.4773; 0.5136 0.4121 0.4630; 0.3341 0.9936 0.7218; 0.5062 0.2389 0.7164; 0.3217 0.1754 0.9661; 0.5022 0.4285 0.9832; 0.3303 0.4941 0.2217; 0.4986 0.7562 0.2242; 0.3339 0.6758 0.4735; 0.5109 0.9130 0.4762; 0.3201 0.4977 0.7258; 0.5082 0.7481 0.7222; 0.3414 0.6614 0.9731; 0.5014 0.9060 0.9695; 0.6688 0.9973 0.2292; 0.8332 0.2409 0.2262; 0.6684 0.1642 0.4732; 0.8331 0.4169 0.4785; 0.6716 0.9992 0.7168; 0.8331 0.2515 0.7190; 0.6771 0.1701 0.9724; 0.8331 0.4169 0.9670; 0.6609 0.5038 0.2223; 0.8431 0.7530 0.2249; 0.6695 0.6686 0.4724; 0.8358 0.9161 0.4711; 0.6769 0.5075 0.7236; 0.8352 0.7528 0.7218; 0.6702 0.6689 0.9747; 0.8452 0.9112 0.9748"}}, "run_times": ["one route's r²SCAN+rVV10 relaxations and elastic bands in our DFT code, with starts and steps from PET-MAD (96 atoms): 3,430 s on 8 vCPUs (Intel Xeon).", "a search for paths with PET-MAD, and its r²SCAN+rVV10 saddles in our DFT code, 2 runs (96 atoms): 4,714 to 5,168 s each on 16 vCPUs (Intel Xeon).", "r²SCAN+rVV10 single points in our DFT code, with a search for lower electronic states and Bader charges (96 atoms): 561 s on 8 vCPUs (AMD EPYC 9755).", "the phases, bands and saddle relaxed again in r²SCAN, in our DFT code, with steps from PET-MAD (96 atoms): 1,118 s on 8 vCPUs (Intel Xeon).", "r²SCAN single points in our DFT code, with a search for lower electronic states (96 atoms): 305 s on 8 vCPUs (Intel Xeon).", "the phases, bands and saddle relaxed again in PBEsol, in our DFT code, with steps from PET-MAD (96 atoms): 623 s on 8 vCPUs (AMD EPYC).", "PBEsol single points in our DFT code, with a search for lower electronic states (96 atoms): 294 s on 8 vCPUs (Intel Xeon).", "the phases, bands and saddle relaxed again in LDA, in our DFT code, with steps from PET-MAD (96 atoms): 410 s on 8 vCPUs (AMD EPYC).", "LDA single points in our DFT code, with a search for lower electronic states (96 atoms): 142 s on 8 vCPUs (AMD EPYC).", "HSE06 single points in our DFT code, with a search for lower electronic states (96 atoms): 56 s on one H100.", "r²SCAN+rVV10 single points in our DFT code, with a search for lower electronic states and Berry phases (96 atoms): 1,104 s on 8 vCPUs (Intel Xeon).", "r²SCAN single points in our DFT code, with a search for lower electronic states and Berry phases (96 atoms): 522 s on 8 vCPUs (Intel Xeon).", "PBEsol single points in our DFT code, with a search for lower electronic states and Berry phases (96 atoms): 174 s on 8 vCPUs (Intel Xeon).", "LDA single points in our DFT code, with a search for lower electronic states and Berry phases (96 atoms): 184 s on 8 vCPUs (Intel Xeon)."]}